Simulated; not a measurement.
{"fragment": "NO", "formula": "NO", "covered_by": "dmbd*, 2 in the cell, or 1.3 a nm²", "abbreviations": {"dmbd": "2,3-dimethylbutadiene, C6H10"}, "face": "Ru(0001)", "about": "Part of a network of reactions for the thermal atomic layer deposition of Ru on itself. The slab was cut from the crystal at rev-vdW-DF2's lattice (a = 2.711, c = 4.276 Å), and is 6.4 Å thick, with its lowest 50% of atoms held. In rev-vdW-DF2's tests of this slab with Cl, CO and an adatom, a finer k-mesh than the energies' moved an energy of adsorption by up to 0.01 eV (0.5%), a wider cell (where the site was the same) by 0.01 eV (0.6%), and more held layers by 0.07 eV (3.3%), where the percentages are of those energies' mean size.", "method": "Plane-wave PAW DFT in our DFT code. rev-vdW-DF2 made the structures and vibrations, from starts that learned potentials proposed, and r²SCAN+rVV10, optB88-vdW and RPBE are single points on those structures. optB88-vdW is close kin to rev-vdW-DF2, so their agreement shows little. RPBE has no dispersion, so it binds large fragments too weakly, to the slab and to each other. A star marks what is adsorbed. Energies are electronic, with no zero-point energy unless they say so. PET-MAD ran with D3 dispersion. The slab is Ru100, with its lowest 50 atoms held, in a cell of 1.59 nm² by 25 Å, with a dipole correction. Its k-mesh is 2×2 shifted for structures and 3×3 shifted for energies, which are extrapolated from a Gaussian smearing of 0.2 eV. Each energy had a search for lower electronic states. rev-vdW-DF2's also tested for a magnet, and the other methods have spin only where it found one. In a bond or a structure the slab's atoms are marked (s) and the layer's (l), and z is from the slab's highest atom under the layer alone. Atoms count as bonded within 1.22 times the sum of their covalent radii plus 0.1 Å, and hollows of different stacking aren't told apart. Wavenumbers are with the slab held still, so by the reduced mass the stretch of a bond to one of its atoms is too low, by up to about half where that atom is much the lighter. The layer is held still too, so the stretch of a heavy atom's bond to one of its light atoms can be several times too low. The layer's copies are spectators, and whatever the equation names is added to them. Every structure has that same count, which stay whole on the slab but are arranged anew, and its energy is taken against the layer alone, as its own search arranged it, which needn't be the lowest way. What is added can squeeze the spectators into the rest of a small cell, which can cost more than on a wide face at this coverage. Only a metal atom that is added, bare or in a complex, may bond to spectators, and not if one of its ligands is their like. Any other bond to one counts as another species, and so as another step. Whether such a layer would form, or last at a process's temperature, isn't tested here.", "the_layer_alone_in_rev-vdW-DF2": {"copies_by_their_bonds": {"C to 1 Ru (×2); C to 2 Ru; C to 3 Ru; H to 1 Ru (×2)": 1, "C to 1 Ru (×3); C to 3 Ru": 1}}, "known_errors": ["Against 9 binding energies of H, O and small molecules on Ru, Rh and Ir, derived from measurements, the mean absolute error was 0.33 eV (29% of the mean size) in rev-vdW-DF2, 0.49 (43%) in r²SCAN+rVV10, 0.33 (29%) in optB88-vdW and 0.29 (25%) in RPBE. In rev-vdW-DF2, all of them were too strong. RPBE's error is mostly that of NH₃ and two alkanes, which it binds too weakly or not at all. In rev-vdW-DF2, 7 differences between them of over 0.2 eV (0.61 on average) were 25% off, and 100% had the right sign. So rev-vdW-DF2 missed our pass mark (0.2 eV and 25%, with differences under 50% off and 85% right in sign). Trends between faces are barely tested. No measured case had a halogen, a precursor or a large ligand, or was on Mo or a compound.", "That check is of clean faces. Among spectators only two values were checked, water's binding among O on Ru and CO's barrier to burning among O on Rh (with 0.44 of a layer, against the measured 0.5), and the mean absolute error was 0.18 eV (20% of the mean size) in rev-vdW-DF2, 0.33 (37%) in r²SCAN+rVV10, 0.18 (21%) in optB88-vdW and 0.27 (30%) in RPBE. These are too few for a pass.", "A lower arrangement may exist. A fragment that is no step's reactant has seldom had such a start.", "Of 161 random states and tops on covered faces, a search twice as long from another seed found one lower by over 0.1 eV for 29 (18%), by 1.12 eV at most, and only a higher one for 25. It found one for 1 of the 2 that had none.", "In 14 random cases with no spin in the narrower cells, VASP's r²SCAN+rVV10 gave the saddles' heights over their two ends within 0.008 eV of this program's on average (1.0% of their mean size), and 0.04 eV at worst."], "search": "The learned potential PET-MAD relaxed 73 starts, and then 32 changes to the lowest. Some were set aside, as it bonded to a spectator (1 start). Another learned potential relaxed the lowest again. DFT relaxed 4 of the proposed structures.", "reaction": "NO(g) → NO*", "its_energy_eV": {"covered": {"rev-vdW-DF2": -3.0, "r²SCAN+rVV10": -3.03, "optB88-vdW": -2.94, "RPBE": -2.2, "range": "0.83 eV, 30% of their mean size (0.09 eV without RPBE)", "signs": "agree"}, "clean": {"rev-vdW-DF2": -2.86, "r²SCAN+rVV10": -2.9, "optB88-vdW": -2.79, "RPBE": -2.18}}, "rise_from_the_clean_face_eV": {"rev-vdW-DF2": -0.13, "r²SCAN+rVV10": -0.13, "optB88-vdW": -0.15, "RPBE": -0.02, "range": "0.13 eV, 121% of their mean size (0.02 eV without RPBE)", "signs": "too near zero to tell"}, "in_rev-vdW-DF2": {"bonded": "N to 3 Ru", "bonded_on_the_clean_face": "N to 3 Ru", "bonds_to_the_slab_Å": {"N1–Ru(s)": [2.03, 2.03, 2.03]}, "own_bonds_Å": {"N1–O2": 1.24}, "bader_charge_e": -0.76, "bader_charges_e": {"N1": -0.28, "O2": -0.48}, "work_function_eV": {"the_layer_alone": 4.05, "with_it": 4.23}, "wavenumbers_cm-1": "149 160 335 404 414 1333", "to_the_nearest_spectators_Å": ["O2–H(l) 2.45", "O2–H(l) 2.95"], "structure_Å": "N1 0.00 0.00 1.20; O2 -0.06 0.02 2.44; Ru(s) -1.38 -0.80 -0.05; Ru(s) 1.40 -0.81 -0.03; Ru(s) 0.02 1.61 -0.05; H(l) -0.47 2.39 2.91; H(l) -2.54 -1.46 3.01"}, "notes": ["Some of the clean face's values are from a cell of another width."], "run_times": ["a search for a fragment's layers with the learned potential PET-MAD (212 atoms): 4,407 s on 16 vCPUs (AMD EPYC).", "anneals by molecular dynamics, and relaxations with a learned potential, and not DFT (132 atoms): 113 s on one shared H100.", "relaxations with a learned potential, and not DFT, 2 runs (132 to 134 atoms): 1 to 3 s each on one shared H100.", "rev-vdW-DF2 relaxation of a slab in our DFT code, 8 runs (132 to 134 atoms): 158 to 1,912 s each on 16 vCPUs (AMD EPYC, Intel Xeon).", "a run of our DFT code that needed more memory (132 atoms): 815 s on 16 vCPUs (AMD EPYC).", "rev-vdW-DF2 single point on a slab in our DFT code, with a search for lower electronic states (132 atoms): 463 s on 32 vCPUs (AMD EPYC).", "a search for a fragment's poses with the learned potential PET-MAD (102 atoms): 141 s on 16 vCPUs (Intel Xeon).", "a search for a fragment's poses among spectators with the learned potential PET-MAD (134 atoms): 519 s on 16 vCPUs (Intel Xeon).", "r²SCAN+rVV10 single point on a slab in our DFT code, with a search for lower electronic states, 2 runs (132 to 134 atoms): 349 to 457 s each on 16 vCPUs (AMD EPYC).", "optB88-vdW single point on a slab in our DFT code, with a search for lower electronic states, 2 runs (132 to 134 atoms): 102 to 126 s each on 16 vCPUs (AMD EPYC).", "RPBE single point on a slab in our DFT code, with a search for lower electronic states, 2 runs (132 to 134 atoms): 92 to 103 s each on 16 vCPUs (AMD EPYC).", "rev-vdW-DF2 single point on a slab in our DFT code, with a search for lower electronic states, 2 runs (132 to 134 atoms): 83 to 1,458 s each on 16 vCPUs (AMD EPYC).", "rev-vdW-DF2 force constants of an adsorbate by finite differences in our DFT code (134 atoms): 368 s on 16 vCPUs (AMD EPYC)."]}